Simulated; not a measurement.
{"title": "Mg(C₅H₅)₂(g) + H* → MgC₅H₅* + C₅H₆(g), at a surface N atom on H-covered GaN(000-1)", "sort": "exchange with a surface group", "process": "epitaxy on GaN from the vapour, or its doping, pretreatment or contamination", "equation": "Mg(C₅H₅)₂(g) + H* → MgC₅H₅* + C₅H₆(g)", "surface": "H-covered GaN(000-1): the face that ends in N. Three top atoms in four bear H. The site is a surface N atom. In the equation, * marks a group on the surface.", "molecules": ["magnesocene"], "series": [{"series": "exchange with a surface group, as the reaction changes (crystal: GaN; face: (000-1); cover of the other sites: H; at a surface N atom, with one top atom in four uncovered)", "what_changes": "the reaction", "here": "Mg(C₅H₅)₂(g) + H* → MgC₅H₅* + C₅H₆(g)"}, {"series": "exchange with a surface group, as the face changes (reaction: Mg(C₅H₅)₂(g) + H* → MgC₅H₅* + C₅H₆(g); crystal: GaN; cover of the other sites: H)", "what_changes": "the face", "here": "(000-1), at a surface N atom, with one top atom in four uncovered"}, {"series": "exchange with a surface group, as the crystal changes (reaction: Mg(C₅H₅)₂(g) + H* → MgC₅H₅* + C₅H₆(g); face: (000-1); cover of the other sites: H; at a surface N atom, with one top atom in four uncovered)", "what_changes": "the crystal", "here": "GaN"}], "method": {"slab": "The slab has 8 atomic layers, and was built at the bulk's r²SCAN+rVV10 lattice constants. Its lowest two layers are held, as is the underside's ending of H on three dangling bonds in four and NH₃ on the fourth. The top's reconstruction and cover were chosen, and weren't tested against others. For this record DFT relaxed all but the 45 held atoms of the slab's 126 (Ga₄₈N₅₁H₂₇), in a periodic cell of 11.01 by 11.01 Å at 120° (1.05 nm²) that is 30 Å high.", "dft": "Plane-wave PAW DFT in our DFT code, with a cutoff of 510 eV (around which the plane waves fade out), a 2×2 mesh of k-points shifted from Γ by 0.5 and 0.5 of a step, Gaussian smearing of 0.02 eV and a dipole correction. Each gas is one molecule in a box, at the same cutoff. Structures were converged on r²SCAN+rVV10's own forces, to 0.03 eV/Å unless a doubt says otherwise, by our optimiser, in which a learned potential only chooses the next point. Each energy is then a single point with a search for lower electronic states, magnetic ones included. The values in HSE06-D3(BJ), rev-vdW-DF2, RPBE and ωB97M-V are such single points on r²SCAN+rVV10's structures, and not those methods' own minima or saddles. RPBE has no dispersion term, so can put a state that dispersion binds, as it does a large adsorbed molecule, far too high.", "search": "Paths were searched with the potential PET-MAD (PET-MAD-S 1.6, learned from r²SCAN without spin), with D3(BJ) added. From 1 choice of reacting atoms it relaxed 112 poses with the bonds half made, tried to climb from 16 of them to saddles, and drove the bonds from 10 other starts, and found 22 paths, repeats included. 3 of the lowest paths were then tried in DFT. The record gives one that runs downhill from the gas if there is one, and otherwise the lowest, preferring those without side reactions. Each saddle has a negative curvature in DFT, and was followed down on both sides. A lower path, or another reaction altogether, may exist. Any barrier between the gas and the path's start wasn't searched for in DFT.", "zero_point_terms": "They are harmonic, from the vibrations of 16 atoms at and around the reacting bonds, with all the others held. Each is for r²SCAN+rVV10's own states, and needn't suit a method whose value is between others. None is given for a value whose free molecule isn't wholly among those atoms.", "warnings": "The optimiser's points go through the program's interface for dynamics, which can warn of a trajectory's energy whenever the search jumps to an unrelated structure. A real change of electronic state at a given structure shows against its single point, and is then listed as a doubt."}, "known_errors": ["This sort of step hasn't been checked against measurements. Where 17 of our saddles' energies from the gas were set against experiments, mostly for small molecules on silicon and metals, r²SCAN+rVV10 was off by 0.38 eV on average (70% of their mean size), and too low in 16. On the same structures the error was 0.30 eV (55%) in rev-vdW-DF2, 0.28 eV (51%) in RPBE.", "In 94 random steps of this kind, a second search with two to four times the tries found a path more than 0.1 eV lower, or one with no barrier, in 6, where barriers averaged 1.0 eV. Six slower ones hadn't ended, and neither search can find a mechanism that wasn't among its routes.", "On our structures, mostly of non-metals, VASP's single points repeated 133 of r²SCAN+rVV10's barriers to 0.008 eV on average (1% of their mean size), and 159 reaction energies to 0.012 eV (1%). A finer k-mesh moved such values by under 0.01 eV on average (under 1%), and by 0.17 eV at most.", "Energies are electronic ones, extrapolated to no smearing, with no zero-point, thermal or entropy terms and no spin–orbit coupling. They hold for this slab and coverage, and the slab's size wasn't varied for this case."], "doubts": ["Some of these results are doubtful; see the notes after them."], "reacting_bonds": {"site_and_mechanism": "the molecule's C atom bonds to the surface group's H atom, and the rest of the molecule stays on the surface", "bonds_to_form": ["C128–H125"], "bonds_to_break": ["Mg127–C128", "N5–H125"], "pairs_that_the_search_drew_together": ["Mg127–N5"], "bonds_free_to_break_or_stay": ["Mg127–C129", "Mg127–C130", "Mg127–C131", "Mg127–C132"]}, "outcome": "Three saddles were found on the path.", "values": [{"quantity": "barrier", "definition": "The energy of saddle 3 less that of intermediate 2. It's the path's largest rise from a minimum to a later saddle. In RPBE, another of the path's saddles or minima gives a larger value, which is the one given.", "eV": {"r²SCAN+rVV10": 1.46, "HSE06-D3(BJ)": 1.58, "rev-vdW-DF2": 1.32, "RPBE": 1.42, "ωB97M-V": 1.64}, "agreement": "The slab's 4 methods with dispersion span 0.32 eV, or 22% of r²SCAN+rVV10's value.", "zero_point_term_to_add_eV": {"r²SCAN+rVV10": -0.08}}, {"quantity": "saddle's energy from the gas", "definition": "The energy of saddle 3 less that of the reactants apart. It's negative where the saddle lies below the gas's level.", "eV": {"r²SCAN+rVV10": 0.43, "HSE06-D3(BJ)": 0.23, "rev-vdW-DF2": 0.41, "RPBE": 1.8, "ωB97M-V": 0.49}, "agreement": "The slab's 4 methods with dispersion agree on the sign, and span 0.26 eV, or 60% of r²SCAN+rVV10's value. RPBE, without dispersion, has the same sign as r²SCAN+rVV10."}, {"quantity": "reverse barrier, out of an earlier well", "definition": "The energy of saddle 1 less that of intermediate 2. It's the largest such rise on the way back from the path's end. Intermediate 2 comes before the step's own change is complete, and from the path's end back to it the largest rise is only 0.06 eV in r²SCAN+rVV10.", "eV": {"r²SCAN+rVV10": 0.58, "HSE06-D3(BJ)": 0.72, "rev-vdW-DF2": 0.58, "RPBE": 0.15, "ωB97M-V": 0.59}, "agreement": "The slab's 4 methods with dispersion span 0.14 eV, or 24% of r²SCAN+rVV10's value.", "zero_point_term_to_add_eV": {"r²SCAN+rVV10": 0.02}}, {"quantity": "largest rise", "definition": "Each method's own largest rise from one state to a later one, between the reactants and the products, among the states that it calculated. In r²SCAN+rVV10 it's from intermediate 2 to saddle 3.", "eV": {"r²SCAN+rVV10": 1.46, "HSE06-D3(BJ)": 1.58, "rev-vdW-DF2": 1.32, "RPBE": 1.8, "ωB97M-V": 1.64}, "agreement": "The slab's 4 methods with dispersion span 0.32 eV, or 22% of r²SCAN+rVV10's value.", "zero_point_term_to_add_eV": {"r²SCAN+rVV10": -0.08}}, {"quantity": "adsorption energy", "definition": "The energy of intermediate 1 less that of the reactants apart. It's negative where the gas binds, before it reacts. In that state a ligand has slipped on its centre (Mg127–C140, Mg127–C141 and Mg127–C142 parted). Only places near the reacting sites were searched.", "eV": {"r²SCAN+rVV10": -0.86, "HSE06-D3(BJ)": -1.14, "rev-vdW-DF2": -0.76, "RPBE": 0.51, "ωB97M-V": -0.97}, "agreement": "The slab's 4 methods with dispersion agree on the sign, and span 0.38 eV, or 44% of r²SCAN+rVV10's value. RPBE, without dispersion, has the opposite sign to r²SCAN+rVV10."}, {"quantity": "reaction energy", "definition": "The energy of the products apart less that of the reactants apart. It's negative where the step releases energy. The surface after was relaxed from this path's end, and may not be in its lowest form.", "eV": {"r²SCAN+rVV10": 0.07, "HSE06-D3(BJ)": -0.17, "rev-vdW-DF2": -0.02, "RPBE": 0.32, "ωB97M-V": -0.03}, "agreement": "The slab's 4 methods with dispersion disagree on the sign, and span 0.24 eV. RPBE, without dispersion, has the same sign as r²SCAN+rVV10."}, {"quantity": "reaction energy before anything leaves", "definition": "The energy of the path's end less that of the reactants apart.", "eV": {"r²SCAN+rVV10": 0.36, "HSE06-D3(BJ)": 0.1, "rev-vdW-DF2": 0.35, "RPBE": 1.66, "ωB97M-V": 0.21}, "agreement": "The slab's 4 methods with dispersion agree on the sign, and span 0.26 eV, or 72% of r²SCAN+rVV10's value. RPBE, without dispersion, has the same sign as r²SCAN+rVV10."}, {"quantity": "desorption energy of what leaves", "definition": "The energy of the products apart less that of the path's end. It includes the surface's relaxation afterwards, and no barrier to it was searched for.", "eV": {"r²SCAN+rVV10": -0.29, "HSE06-D3(BJ)": -0.28, "rev-vdW-DF2": -0.37, "RPBE": -1.34, "ωB97M-V": -0.23}, "agreement": "The slab's 4 methods with dispersion agree on the sign, and span 0.14 eV, or 48% of r²SCAN+rVV10's value. RPBE, without dispersion, has the same sign as r²SCAN+rVV10.", "zero_point_term_to_add_eV": {"r²SCAN+rVV10": -0.03}}], "rate_constants": {"about": "log₁₀ of rates in s⁻¹ over one saddle at one site, by harmonic transition-state theory. Each takes its method's energies, and r²SCAN+rVV10's quantum vibrations of the atoms that the zero-point terms cover, with those under 50 cm⁻¹ raised to that. The spread is that of the methods with dispersion. It isn't the whole error, since tunnelling, other paths, anharmonic motion and the other atoms' entropy are left out. None is given where a barrier is too low for the theory, or from a molecule that the method binds by under 3kT. They haven't been checked against measurements, and aren't rates of growth or etching.", "tables": [{"of": "From intermediate 2 over saddle 3. In RPBE another saddle or minimum gives a larger rise, so there the step is probably slower.", "rates": [{"celsius": 700, "log10_per_second": {"r²SCAN+rVV10": 5.3, "HSE06-D3(BJ)": 4.7, "rev-vdW-DF2": 6.0, "RPBE": null, "ωB97M-V": 4.3}, "spread_in_decades": 1.7}, {"celsius": 900, "log10_per_second": {"r²SCAN+rVV10": 6.5, "HSE06-D3(BJ)": 6.0, "rev-vdW-DF2": 7.1, "RPBE": null, "ωB97M-V": 5.7}, "spread_in_decades": 1.4}, {"celsius": 1100, "log10_per_second": {"r²SCAN+rVV10": 7.4, "HSE06-D3(BJ)": 6.9, "rev-vdW-DF2": 7.9, "RPBE": null, "ωB97M-V": 6.7}, "spread_in_decades": 1.2}]}]}, "states": {"about": "All of these are r²SCAN+rVV10's, unless a key names another method. An atom's number is its place in the cell, and a bonded neighbour is any atom within about 1.3 times the sum of the covalent radii, which at a saddle can be a mere contact. Energies count from the surface before the step, with any arriving gas far away. An imaginary wavenumber is from DFT's curvature along a direction that the optimiser's model gave, so its size is a lower limit. Stiff vibrations are the harmonic ones above 1300 cm⁻¹, of the atoms around the reacting bonds alone. A slab's gap and edges are those of the whole thin slab at its k-points, surface states and underside included, so they aren't the material's own. Those points omit Γ, so they can overstate even the slab's gap, and serve only to compare states. Where a molecule has no bound empty level, its LUMO is a state of its box. The dipole is the whole cell's, and is positive where its positive end is on top.", "in_order": [{"state": "the surface before the step", "is": "a minimum", "lengths_Å": {"N5–H125": 1.02}, "stiff_vibrations_per_cm": [3452], "bonded_neighbours_Å": {"N5": "H125 1.02, Ga18 1.94, Ga15 1.96, Ga19 1.96", "H125": "N5 1.02"}, "bader_charges_e": {"N5": -1.47, "H125": 0.35}, "gap_eV": {"r²SCAN+rVV10": 3.11, "HSE06-D3(BJ)": 3.84}, "band_edges_from_the_vacuum_eV": {"r²SCAN+rVV10": {"highest_filled": -4.45, "lowest_empty": -1.34}, "HSE06-D3(BJ)": {"highest_filled": -4.94, "lowest_empty": -1.1}}, "dipole_e_Å": 0.14}, {"state": "the arriving gas", "is": "a molecule of MgC₁₀H₁₀", "lengths_Å": {"Mg127–C128": 2.32, "Mg127–C129": 2.32, "Mg127–C130": 2.32, "Mg127–C131": 2.32, "Mg127–C132": 2.32}, "bonded_neighbours_Å": {"Mg127": "10 C at 2.32 to 2.32", "C128": "H133 1.08, C132 1.42, C129 1.42, Mg127 2.32", "C129": "H134 1.08, C130 1.42, C128 1.42, Mg127 2.32", "C130": "H135 1.08, C129 1.42, C131 1.42, Mg127 2.32", "C131": "H136 1.08, C132 1.42, C130 1.42, Mg127 2.32", "C132": "H137 1.08, C128 1.42, C131 1.42, Mg127 2.32"}, "bader_charges_e": {"Mg127": 1.71, "C128": -0.2, "C129": -0.2, "C130": -0.2, "C131": -0.2, "C132": -0.2}, "homo_lumo_gap_eV": {"r²SCAN+rVV10": 5.24, "HSE06-D3(BJ)": 5.37}}, {"state": "the path's start", "is": "a minimum", "energy_eV": -0.47, "lengths_Å": {"C128–H125": 3.95, "Mg127–C128": 2.35, "N5–H125": 1.02, "Mg127–N5": 5.04, "Mg127–C129": 2.31, "Mg127–C130": 2.31, "Mg127–C131": 2.34, "Mg127–C132": 2.36}, "bonded_neighbours_Å": {"N5": "H125 1.02, Ga18 1.94, Ga15 1.96, Ga19 1.96", "H125": "N5 1.02", "Mg127": "10 C at 2.31 to 2.36", "C128": "H133 1.08, C132 1.42, C129 1.42, Mg127 2.35", "C129": "H134 1.08, C128 1.42, C130 1.42, Mg127 2.31", "C130": "H135 1.08, C131 1.42, C129 1.42, Mg127 2.31", "C131": "H136 1.08, C132 1.42, C130 1.42, Mg127 2.34", "C132": "H137 1.08, C131 1.42, C128 1.42, Mg127 2.36"}, "bader_charges_e": {"N5": -1.47, "H125": 0.34, "Mg127": 1.72, "C128": -0.19, "C129": -0.21, "C130": -0.21, "C131": -0.19, "C132": -0.17, "sum over the atoms from the gas": -0.01}, "gap_eV": {"r²SCAN+rVV10": 3.12, "HSE06-D3(BJ)": 3.93}, "dipole_e_Å": 0.06}, {"state": "saddle 1", "is": "a saddle", "energy_eV": -0.45, "lengths_Å": {"C128–H125": 3.67, "Mg127–C128": 2.41, "N5–H125": 1.02, "Mg127–N5": 4.56, "Mg127–C129": 2.33, "Mg127–C130": 2.32, "Mg127–C131": 2.41, "Mg127–C132": 2.46}, "angles_deg": {"Mg127–C128–H125": 76, "N5–H125–C128": 152}, "imaginary_wavenumber_per_cm": 30, "bonded_neighbours_Å": {"N5": "H125 1.02, Ga18 1.94, Ga19 1.96, Ga15 1.96", "H125": "N5 1.02", "Mg127": "10 C at 2.32 to 2.47", "C128": "H133 1.08, C132 1.41, C129 1.42, Mg127 2.41", "C129": "H134 1.08, C128 1.42, C130 1.42, Mg127 2.33", "C130": "H135 1.08, C131 1.42, C129 1.42, Mg127 2.32", "C131": "H136 1.08, C132 1.41, C130 1.42, Mg127 2.41", "C132": "H137 1.08, C131 1.41, C128 1.41, Mg127 2.46"}, "bader_charges_e": {"N5": -1.48, "H125": 0.35, "Mg127": 1.72, "C128": -0.18, "C129": -0.23, "C130": -0.23, "C131": -0.17, "C132": -0.13}, "gap_eV": {"r²SCAN+rVV10": 3.13, "HSE06-D3(BJ)": 3.97}, "dipole_e_Å": -0.2}, {"state": "intermediate 1", "is": "a minimum", "energy_eV": -0.86, "lengths_Å": {"C128–H125": 3.02, "Mg127–C128": 2.41, "N5–H125": 1.02, "Mg127–N5": 3.85, "Mg127–C129": 2.48, "Mg127–C130": 2.45, "Mg127–C131": 2.38, "Mg127–C132": 2.37}, "bonded_neighbours_Å": {"N5": "H125 1.02, Ga18 1.94, Ga19 1.95, Ga15 1.96", "H125": "N5 1.02", "Mg127": "N10 2.16, C139 2.33, C132 2.37, C131 2.38, C128 2.41, C138 2.43, C130 2.45, C129 2.48", "C128": "H133 1.08, C132 1.41, C129 1.42, Mg127 2.41", "C129": "H134 1.08, C128 1.42, C130 1.42, Mg127 2.48", "C130": "H135 1.08, C131 1.42, C129 1.42, Mg127 2.45", "C131": "H136 1.08, C132 1.41, C130 1.42, Mg127 2.38", "C132": "H137 1.08, C131 1.41, C128 1.41, Mg127 2.37"}, "bader_charges_e": {"N5": -1.49, "H125": 0.36, "Mg127": 1.69, "C128": -0.2, "C129": -0.2, "C130": -0.21, "C131": -0.19, "C132": -0.15}, "gap_eV": {"r²SCAN+rVV10": 2.49, "HSE06-D3(BJ)": 3.2}, "dipole_e_Å": -0.82, "other_bonds_since_the_reactants": "N10–Mg127 formed, and Mg127–C140, Mg127–C141 and Mg127–C142 parted"}, {"state": "saddle 2", "is": "a saddle", "energy_eV": -0.77, "lengths_Å": {"C128–H125": 2.69, "Mg127–C128": 2.74, "N5–H125": 1.02, "Mg127–N5": 3.86, "Mg127–C129": 3.15, "Mg127–C130": 2.95, "Mg127–C131": 2.37, "Mg127–C132": 2.24}, "angles_deg": {"Mg127–C128–H125": 76, "N5–H125–C128": 157}, "imaginary_wavenumber_per_cm": 55, "bonded_neighbours_Å": {"N5": "H125 1.02, Ga18 1.94, Ga19 1.95, Ga15 1.96", "H125": "N5 1.02", "Mg127": "N10 2.12, C132 2.24, C139 2.30, C131 2.37, C138 2.44", "C128": "H133 1.08, C129 1.41, C132 1.41", "C129": "H134 1.08, C130 1.41, C128 1.41", "C130": "H135 1.08, C129 1.41, C131 1.41", "C131": "H136 1.08, C130 1.41, C132 1.43, Mg127 2.37", "C132": "H137 1.08, C128 1.41, C131 1.43, Mg127 2.24"}, "bader_charges_e": {"N5": -1.5, "H125": 0.37, "Mg127": 1.68, "C128": -0.15, "C129": -0.11, "C130": -0.12, "C131": -0.25, "C132": -0.27}, "gap_eV": {"r²SCAN+rVV10": 2.69, "HSE06-D3(BJ)": 3.4}, "dipole_e_Å": -0.82, "other_bonds_since_the_reactants": "N10–Mg127 formed, and Mg127–C140, Mg127–C141 and Mg127–C142 parted"}, {"state": "intermediate 2", "is": "a minimum", "energy_eV": -1.03, "lengths_Å": {"C128–H125": 2.78, "Mg127–C128": 3.58, "N5–H125": 1.02, "Mg127–N5": 3.83, "Mg127–C129": 4.14, "Mg127–C130": 3.58, "Mg127–C131": 2.43, "Mg127–C132": 2.43}, "bonded_neighbours_Å": {"N5": "H125 1.02, Ga18 1.93, Ga19 1.95, Ga15 1.96", "H125": "N5 1.02", "Mg127": "N10 2.10, C132 2.43, C131 2.43, C139 2.44, C138 2.45, C140 2.45, C142 2.47, C141 2.48", "C128": "H133 1.08, C129 1.40, C132 1.41", "C129": "H134 1.08, C128 1.40, C130 1.41", "C130": "H135 1.08, C129 1.41, C131 1.41", "C131": "H136 1.08, C130 1.41, C132 1.44, Mg127 2.43", "C132": "H137 1.08, C128 1.41, C131 1.44, Mg127 2.43"}, "bader_charges_e": {"N5": -1.49, "H125": 0.37, "Mg127": 1.7, "C128": -0.09, "C129": -0.09, "C130": -0.09, "C131": -0.28, "C132": -0.28}, "gap_eV": {"r²SCAN+rVV10": 2.89, "HSE06-D3(BJ)": 3.6}, "dipole_e_Å": -0.59, "other_bonds_since_the_reactants": "N10–Mg127 formed"}, {"state": "saddle 3", "is": "a saddle", "energy_eV": 0.43, "lengths_Å": {"C128–H125": 1.21, "Mg127–C128": 3.62, "N5–H125": 1.71, "Mg127–N5": 3.79, "Mg127–C129": 4.3, "Mg127–C130": 3.89, "Mg127–C131": 2.78, "Mg127–C132": 2.58}, "angles_deg": {"Mg127–C128–H125": 71, "N5–H125–C128": 177}, "imaginary_wavenumber_per_cm": 103, "bonded_neighbours_Å": {"N5": "Ga19 1.89, Ga18 1.89, Ga15 1.91", "H125": "C128 1.21", "Mg127": "N10 2.04, C139 2.41, C140 2.42, C138 2.44, C142 2.48, C141 2.48, C132 2.58", "C128": "H133 1.09, H125 1.21, C129 1.47, C132 1.47", "C129": "H134 1.08, C130 1.36, C128 1.47", "C130": "H135 1.08, C129 1.36, C131 1.44", "C131": "H136 1.08, C132 1.38, C130 1.44", "C132": "H137 1.08, C131 1.38, C128 1.47, Mg127 2.58"}, "bader_charges_e": {"N5": -1.6, "H125": 0.26, "Mg127": 1.7, "C128": -0.12, "C129": -0.05, "C130": -0.06, "C131": -0.13, "C132": -0.2}, "gap_eV": {"r²SCAN+rVV10": 2.53, "HSE06-D3(BJ)": 3.34}, "dipole_e_Å": 0.08, "other_bonds_since_the_reactants": "N10–Mg127 formed"}, {"state": "the path's end", "is": "a minimum", "energy_eV": 0.36, "lengths_Å": {"C128–H125": 1.11, "Mg127–C128": 3.96, "N5–H125": 2.45, "Mg127–N5": 3.61, "Mg127–C129": 4.66, "Mg127–C130": 4.28, "Mg127–C131": 3.18, "Mg127–C132": 2.92}, "bonded_neighbours_Å": {"N5": "Ga19 1.88, Ga18 1.88, Ga15 1.90", "H125": "C128 1.11", "Mg127": "N10 2.00, C142 2.37, C141 2.39, C138 2.41, C140 2.41, C139 2.43", "C128": "H133 1.10, H125 1.11, C132 1.49, C129 1.49", "C129": "H134 1.08, C130 1.35, C128 1.49", "C130": "H135 1.08, C129 1.35, C131 1.45", "C131": "H136 1.08, C132 1.36, C130 1.45", "C132": "H137 1.08, C131 1.36, C128 1.49"}, "bader_charges_e": {"N5": -1.65, "H125": 0.11, "Mg127": 1.69, "C128": -0.03, "C129": -0.06, "C130": -0.05, "C131": -0.09, "C132": -0.14}, "gap_eV": {"r²SCAN+rVV10": 2.16, "HSE06-D3(BJ)": 3.03}, "dipole_e_Å": 0.24, "other_bonds_since_the_reactants": "N10–Mg127 formed"}, {"state": "the surface after the step", "is": "a minimum", "lengths_Å": {"Mg127–N5": 2.12}, "bonded_neighbours_Å": {"N5": "Ga18 1.91, Ga19 1.92, Ga15 1.94, Mg127 2.12", "Mg127": "N5 2.12, N10 2.13, C141 2.34, C140 2.36, C142 2.36, C138 2.38, C139 2.39"}, "bader_charges_e": {"N5": -1.77, "Mg127": 1.71}, "gap_eV": {"r²SCAN+rVV10": 2.99, "HSE06-D3(BJ)": 3.78}, "band_edges_from_the_vacuum_eV": {"r²SCAN+rVV10": {"highest_filled": -5.02, "lowest_empty": -2.03}, "HSE06-D3(BJ)": {"highest_filled": -5.53, "lowest_empty": -1.75}}, "dipole_e_Å": -0.28, "other_bonds_since_the_reactants": "N10–Mg127 formed"}, {"state": "the leaving gas", "is": "a molecule of C₅H₆", "lengths_Å": {"C128–H125": 1.1}, "bonded_neighbours_Å": {"H125": "C128 1.10", "C128": "H125 1.10, H133 1.10, C129 1.50, C132 1.50", "C129": "H134 1.08, C130 1.35, C128 1.50", "C130": "H135 1.08, C129 1.35, C131 1.46", "C131": "H136 1.08, C132 1.35, C130 1.46", "C132": "H137 1.08, C131 1.35, C128 1.50"}, "bader_charges_e": {"H125": 0.03, "C128": 0.02, "C129": -0.05, "C130": -0.04, "C131": -0.04, "C132": -0.05}, "homo_lumo_gap_eV": {"r²SCAN+rVV10": 4.15, "HSE06-D3(BJ)": 5.0}}]}, "structures": {"about": "Positions in Å of the reacting groups and the atoms that hold them, with the vacuum along +z. The slab is periodic in its plane, so two bonded atoms may be printed a cell apart. The minima and saddles are r²SCAN+rVV10's.", "the path's start": "N5 1.84 3.17 16.64; N10 1.83 6.35 16.72; Ga15 0.95 1.52 16.06; Ga18 3.67 3.17 16.00; Ga19 0.95 4.83 16.07; H125 1.89 3.16 17.65; Mg127 1.88 6.23 20.65; C128 0.74 4.27 21.26; C129 0.40 4.60 19.93; C130 -0.29 5.85 19.96; C131 -0.37 6.27 21.31; C132 0.27 5.30 22.11; H133 1.26 3.37 21.58; H134 0.60 4.01 19.05; H135 -0.67 6.38 19.10; H136 -0.83 7.18 21.66; H137 0.39 5.34 23.18; C138 4.03 6.71 19.94; C139 3.28 7.92 19.92; C140 2.93 8.23 21.26; C141 3.46 7.22 22.10; C142 4.14 6.29 21.28; H143 4.46 6.22 19.08; H144 3.00 8.48 19.04; H145 2.36 9.09 21.58; H146 3.36 7.17 23.17; H147 4.67 5.41 21.63", "saddle 1": "N5 1.84 3.17 16.64; N10 1.83 6.35 16.78; Ga15 0.95 1.52 16.05; Ga18 3.67 3.17 16.00; Ga19 0.95 4.83 16.08; H125 1.89 3.15 17.65; Mg127 1.87 6.27 19.98; C128 0.86 4.32 20.98; C129 0.31 4.56 19.70; C130 -0.40 5.80 19.76; C131 -0.28 6.30 21.08; C132 0.49 5.38 21.83; H133 1.44 3.45 21.26; H134 0.36 3.89 18.86; H135 -0.96 6.26 18.97; H136 -0.70 7.22 21.45; H137 0.78 5.50 22.86; C138 4.12 6.79 19.72; C139 3.38 8.01 19.73; C140 2.87 8.19 21.04; C141 3.29 7.10 21.83; C142 4.05 6.23 21.02; H143 4.68 6.39 18.89; H144 3.25 8.70 18.91; H145 2.27 9.02 21.38; H146 3.04 6.93 22.87; H147 4.52 5.31 21.33", "saddle 2": "N5 1.83 3.18 16.64; N10 1.84 6.34 16.82; Ga15 0.95 1.52 16.06; Ga18 3.67 3.17 16.02; Ga19 0.94 4.80 16.05; H125 1.81 3.18 17.66; Mg127 1.98 6.28 18.93; C128 1.07 3.98 20.12; C129 -0.20 4.09 19.53; C130 -0.70 5.39 19.78; C131 0.26 6.09 20.55; C132 1.35 5.20 20.79; H133 1.68 3.09 20.17; H134 -0.73 3.30 19.02; H135 -1.67 5.76 19.49; H136 0.13 7.06 21.01; H137 2.19 5.40 21.44; C138 4.27 6.84 19.57; C139 3.39 7.99 19.58; C140 3.08 8.26 20.93; C141 3.74 7.32 21.73; C142 4.47 6.46 20.91; H143 4.86 6.48 18.74; H144 3.22 8.68 18.76; H145 2.44 9.06 21.28; H146 3.67 7.26 22.81; H147 5.08 5.63 21.23", "saddle 3": "N5 1.80 3.18 16.72; N10 1.85 6.35 16.82; Ga15 0.99 1.57 16.07; Ga18 3.59 3.17 16.08; Ga19 0.97 4.75 16.08; H125 1.05 3.11 18.25; Mg127 2.13 6.30 18.84; C128 0.58 3.08 19.37; C129 -0.87 3.28 19.42; C130 -1.15 4.52 19.93; C131 0.09 5.13 20.32; C132 1.12 4.26 20.04; H133 0.96 2.10 19.68; H134 -1.63 2.60 19.05; H135 -2.13 4.96 20.03; H136 0.17 6.09 20.82; H137 2.15 4.35 20.36; C138 4.28 7.11 19.67; C139 3.40 8.21 19.59; C140 2.36 8.02 20.54; C141 2.62 6.81 21.22; C142 3.79 6.24 20.68; H143 5.20 6.97 19.13; H144 3.52 9.09 18.97; H145 1.55 8.71 20.75; H146 2.03 6.38 22.02; H147 4.26 5.32 21.00", "the path's end": "N5 1.83 3.20 16.74; N10 1.84 6.35 16.78; Ga15 1.00 1.59 16.12; Ga18 3.58 3.17 16.07; Ga19 0.97 4.72 16.07; H125 0.27 2.87 18.59; Mg127 2.09 6.17 18.76; C128 -0.21 3.05 19.57; C129 -1.64 3.47 19.47; C130 -1.76 4.74 19.93; C131 -0.46 5.21 20.39; C132 0.46 4.23 20.20; H133 -0.07 2.13 20.14; H134 -2.44 2.90 19.01; H135 -2.67 5.32 19.96; H136 -0.29 6.18 20.83; H137 1.49 4.21 20.51; C138 4.20 6.85 19.69; C139 3.40 8.01 19.67; C140 2.29 7.79 20.53; C141 2.44 6.51 21.10; C142 3.60 5.91 20.57; H143 5.13 6.71 19.16; H144 3.59 8.92 19.12; H145 1.52 8.51 20.76; H146 1.78 6.06 21.83; H147 4.01 4.95 20.83"}, "notes_on_the_results": {"doubts": ["The products apart lie below the path's end, so the surface or the molecule has rearranged, and the desorption energy is no plain binding energy.", "Another proposed path, which might be lower, came to nothing in DFT. The path has a hump, at which no saddle was found.", "The barrier counts from intermediate 2, in which a bond has already changed, and which lies 0.17 eV below the whole adsorbed gas."]}, "run_times": ["relaxations with the learned potential PET-MAD and D3(BJ) (126 atoms): 21 s on 8 vCPUs (Intel Xeon).", "search for the step's paths with the learned potential PET-MAD and D3(BJ) (147 atoms): 4,193 s on 16 vCPUs (Intel Xeon).", "r²SCAN+rVV10 relaxation in our DFT code, with the learned potential PET-MAD choosing the steps, 5 runs (126 to 147 atoms): 56 to 228 s each on 16 vCPUs (AMD EPYC).", "r²SCAN+rVV10 single point in our DFT code, with a search for lower electronic states, 12 runs (126 to 147 atoms): 122 to 261 s each on 16 vCPUs (AMD EPYC, Intel Xeon).", "r²SCAN+rVV10 relaxation of a molecule in our DFT code, with the learned potential PET-MAD choosing the steps, 2 runs (11 to 21 atoms): 20 to 46 s each on 8 vCPUs (AMD EPYC).", "r²SCAN+rVV10 single point of a molecule in our DFT code, with a search for lower electronic states, 2 runs (11 to 21 atoms): 32 to 45 s each on 8 vCPUs (AMD EPYC).", "r²SCAN+rVV10 search for saddles and their ends in our DFT code, with the learned potential PET-MAD choosing the steps, 3 runs (147 atoms): 1,300 to 4,569 s each on 16 vCPUs (AMD EPYC).", "rev-vdW-DF2 single point of a molecule in our DFT code, with a search for lower electronic states, 2 runs (11 to 21 atoms): 16 to 21 s each on 8 vCPUs (AMD EPYC).", "RPBE single point of a molecule in our DFT code, with a search for lower electronic states, 2 runs (11 to 21 atoms): 11 to 12 s each on 8 vCPUs (AMD EPYC).", "HSE06-D3(BJ) single point of a molecule in our DFT code, with a search for lower electronic states (21 atoms): 11 s on one H200.", "ωB97M-V single point of a molecule in our DFT code, with a search for lower electronic states (21 atoms): 17 s on one H200.", "HSE06-D3(BJ) single point of a molecule in our DFT code, with a search for lower electronic states (11 atoms): 27 s on 8 vCPUs (AMD EPYC).", "ωB97M-V single point of a molecule in our DFT code, with a search for lower electronic states (11 atoms): 71 s on 8 vCPUs (AMD EPYC).", "rev-vdW-DF2 single point in our DFT code, with a search for lower electronic states (126 atoms): 94 s on 16 vCPUs (AMD EPYC).", "RPBE single point in our DFT code, with a search for lower electronic states (126 atoms): 74 s on 16 vCPUs (AMD EPYC).", "HSE06-D3(BJ) single point in our DFT code, with a search for lower electronic states (126 atoms): 20 s on one H200.", "ωB97M-V single point in our DFT code, with a search for lower electronic states (126 atoms): 58 s on one H200.", "rev-vdW-DF2 single points on 8 structures in our DFT code, with a search for lower electronic states (147 atoms): 974 s on 16 vCPUs (AMD EPYC).", "RPBE single points on 8 structures in our DFT code, with a search for lower electronic states (147 atoms): 797 s on 16 vCPUs (AMD EPYC).", "HSE06-D3(BJ) single points on 8 structures in our DFT code, with a search for lower electronic states (147 atoms): 184 s on one H200.", "ωB97M-V single points on 8 structures in our DFT code, with a search for lower electronic states (147 atoms): 565 s on one H200.", "r²SCAN+rVV10 force constants by finite differences in our DFT code, 9 runs (126 to 147 atoms): 426 to 2,244 s each on 16 vCPUs (AMD EPYC, Intel Xeon).", "r²SCAN+rVV10 force constants by finite differences in our DFT code, 2 runs (11 to 21 atoms): 202 to 207 s each on 8 vCPUs (AMD EPYC)."]}